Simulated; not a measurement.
{"material": "amorphous NbScO₄ on GaN", "family": "amorphous insulators on GaN and silicon carbide", "design": {"channel": "GaN", "host": "Sc", "guest": "Nb", "share": 0.5, "nitrogen": 0}, "what": "one periodic stack of amorphous NbScO₄ and GaN(0001), with two interfaces", "formula": "Ga120Nb18Sc18H18N120O81", "method": "Quenched from the melt with the learned potential PET-MAD, and partly relaxed in r²SCAN with the channel's inner planes held. The barriers use this stack's line-up, HSE06 edges for the channel, and dielectric-dependent PBE0 edges for the vibrating glass. The channel is two mirrored halves, whose backs are capped with hydrogen and face each other across a gap.", "check_against_measurements": {"summary": "Barriers for holes were compared with 18 photoemission values from three groups, mostly of simple oxides on GaN. A change of insulator within one group's values was 0.63 eV off, against 1.03 eV for predicting no change, but among the metal oxides alone it was hardly better than predicting no change. Barriers for electrons failed the same check (1.6 eV off, no better than no change), and oxynitrides, the interface's own dipole and the other properties are unchecked.", "properties": {"barrier for holes": {"bar": "missed, with an error in a change of 0.63 eV, where 0.5 was allowed and predicting no change gives 1.03", "least_change_taken_as_resolved": "0.65 eV"}}, "failed": {"barrier for electrons": "an error in a change of 1.63 eV, against a bar of 0.50 and 1.60 for predicting no change"}}, "known_limit": "Against 12 measured cases on GaN and SiC, ten of this method's conduction edges were within about 0.8 eV, as often high as low. MgO's was about 3 eV too low, and that of an oxide of Al and Ti 1.5 eV too high. So a change in the barrier for electrons between insulators was no better than predicting none.", "caveats": ["By our own rule, a cell is partly crystallised if its cations' strongest Bragg peak is over half a perfect crystal's. Glassy ones have 0.15 to 0.4 of it, and some lie between.", "The hybrid's gaps of these glasses can miss those of real films by about 2 eV either way. Silica's is 9.9 eV against a measured 8.9 (Afanas'ev and Stesmans, 2000), and MgO's barriers on GaN are 2.3 eV for holes and 0.1 for electrons, against a measured 1.2 and 2.8 (Supardan and colleagues, 2019)."], "quench_ps": 13.8, "partly_crystallised": false, "strongest_bragg_peak_of_the_cations": 0.314, "barriers_ev": {"electrons": 1.137, "holes": 1.241}, "r2scan_gap_at_one_k_point_ev": 2.387, "largest_force_left_ev_angstrom": 0.071, "structure_from_learned_potential": {"lattice_angstrom": [[9.567, 5.524, 0.0], [-9.567, 5.524, 0.0], [0.0, 0.0, 48.622]], "sites_fractional": [["Ga", 0.0045, 0.5006, 0.5763], ["Ga", 0.1699, 0.8302, 0.5759], ["Ga", 0.0029, 0.9979, 0.5743], ["Ga", 0.1669, 0.3299, 0.5769], ["Ga", 0.3366, 0.6675, 0.5779], ["Ga", 0.3337, 0.1682, 0.5759], ["Ga", 0.5046, 0.5041, 0.5758], ["Ga", 0.6707, 0.8366, 0.5782], ["Ga", 0.5048, 0.0048, 0.5777], ["Ga", 0.6656, 0.3344, 0.5773], ["Ga", 0.8372, 0.669, 0.5788], ["Ga", 0.831, 0.167, 0.5778], ["N", 0.171, 0.6647, 0.5631], ["N", 0.3359, 0.0011, 0.5639], ["N", 0.1682, 0.1668, 0.5624], ["N", 0.3335, 0.4997, 0.5644], ["N", 0.5025, 0.8355, 0.5649], ["N", 0.5008, 0.3354, 0.5634], ["N", 0.6731, 0.672, 0.5641], ["N", 0.8349, 0.002, 0.5645], ["N", 0.6683, 0.1697, 0.5635], ["N", 0.8357, 0.5012, 0.5652], ["N", 0.0029, 0.8296, 0.5634], ["N", 0.9996, 0.3311, 0.5641], ["Ga", 0.1676, 0.6663, 0.5233], ["Ga", 0.334, 0.0002, 0.5237], ["Ga", 0.1673, 0.1672, 0.5229], ["Ga", 0.333, 0.5, 0.5239], ["Ga", 0.5002, 0.8337, 0.5242], ["Ga", 0.5002, 0.3335, 0.5234], ["Ga", 0.6683, 0.668, 0.5239], ["Ga", 0.8328, 0.0004, 0.5239], ["Ga", 0.6668, 0.1671, 0.5237], ["Ga", 0.8336, 0.5004, 0.5243], ["Ga", 0.0001, 0.8319, 0.5234], ["Ga", 0.9997, 0.3326, 0.5239], ["N", 0.0, 0.5, 0.5105], ["N", 0.1667, 0.8333, 0.5105], ["N", 0.0, 0.0, 0.5105], ["N", 0.1667, 0.3333, 0.5105], ["N", 0.3333, 0.6667, 0.5105], ["N", 0.3333, 0.1667, 0.5105], ["N", 0.5, 0.5, 0.5105], ["N", 0.6667, 0.8333, 0.5105], ["N", 0.5, 0.0, 0.5105], ["N", 0.6667, 0.3333, 0.5105], ["N", 0.8333, 0.6667, 0.5105], ["N", 0.8333, 0.1667, 0.5105], ["Ga", 0.0, 0.5, 0.4702], ["Ga", 0.1667, 0.8333, 0.4702], ["Ga", 0.0, 0.0, 0.4702], ["Ga", 0.1667, 0.3333, 0.4702], ["Ga", 0.3333, 0.6667, 0.4702], ["Ga", 0.3333, 0.1667, 0.4702], ["Ga", 0.5, 0.5, 0.4702], ["Ga", 0.6667, 0.8333, 0.4702], ["Ga", 0.5, 0.0, 0.4702], ["Ga", 0.6667, 0.3333, 0.4702], ["Ga", 0.8333, 0.6667, 0.4702], ["Ga", 0.8333, 0.1667, 0.4702], ["N", 0.1667, 0.6667, 0.4571], ["N", 0.3333, 1.0, 0.4571], ["N", 0.1667, 0.1667, 0.4571], ["N", 0.3333, 0.5, 0.4571], ["N", 0.5, 0.8333, 0.4571], ["N", 0.5, 0.3333, 0.4571], ["N", 0.6667, 0.6667, 0.4571], ["N", 0.8333, 1.0, 0.4571], ["N", 0.6667, 0.1667, 0.4571], ["N", 0.8333, 0.5, 0.4571], ["N", 0.0, 0.8333, 0.4571], ["N", 1.0, 0.3333, 0.4571], ["Ga", 0.1667, 0.6667, 0.4168], ["Ga", 0.3333, 1.0, 0.4168], ["Ga", 0.1667, 0.1667, 0.4168], ["Ga", 0.3333, 0.5, 0.4168], ["Ga", 0.5, 0.8333, 0.4168], ["Ga", 0.5, 0.3333, 0.4168], ["Ga", 0.6667, 0.6667, 0.4168], ["Ga", 0.8333, 1.0, 0.4168], ["Ga", 0.6667, 0.1667, 0.4168], ["Ga", 0.8333, 0.5, 0.4168], ["Ga", 0.0, 0.8333, 0.4168], ["Ga", 1.0, 0.3333, 0.4168], ["N", 0.0, 0.5, 0.4036], ["N", 0.1667, 0.8333, 0.4036], ["N", 0.0, 0.0, 0.4036], ["N", 0.1667, 0.3333, 0.4036], ["N", 0.3333, 0.6667, 0.4036], ["N", 0.3333, 0.1667, 0.4036], ["N", 0.5, 0.5, 0.4036], ["N", 0.6667, 0.8333, 0.4036], ["N", 0.5, 0.0, 0.4036], ["N", 0.6667, 0.3333, 0.4036], ["N", 0.8333, 0.6667, 0.4036], ["N", 0.8333, 0.1667, 0.4036], ["Ga", 0.0, 0.5, 0.3634], ["Ga", 0.1667, 0.8333, 0.3634], ["Ga", 0.0, 0.0, 0.3634], ["Ga", 0.1667, 0.3333, 0.3634], ["Ga", 0.3333, 0.6667, 0.3634], ["Ga", 0.3333, 0.1667, 0.3634], ["Ga", 0.5, 0.5, 0.3634], ["Ga", 0.6667, 0.8333, 0.3634], ["Ga", 0.5, 0.0, 0.3634], ["Ga", 0.6667, 0.3333, 0.3634], ["Ga", 0.8333, 0.6667, 0.3634], ["Ga", 0.8333, 0.1667, 0.3634], ["N", 0.1667, 0.6667, 0.3502], ["N", 0.3333, 1.0, 0.3502], ["N", 0.1667, 0.1667, 0.3502], ["N", 0.3333, 0.5, 0.3502], ["N", 0.5, 0.8333, 0.3502], ["N", 0.5, 0.3333, 0.3502], ["N", 0.6667, 0.6667, 0.3502], ["N", 0.8333, 1.0, 0.3502], ["N", 0.6667, 0.1667, 0.3502], ["N", 0.8333, 0.5, 0.3502], ["N", 0.0, 0.8333, 0.3502], ["N", 1.0, 0.3333, 0.3502], ["H", 0.3333, 1.0, 0.3292], ["H", 0.1667, 0.1667, 0.3292], ["H", 0.3333, 0.5, 0.3292], ["H", 0.5, 0.8333, 0.3292], ["H", 0.6667, 0.6667, 0.3292], ["H", 0.6667, 0.1667, 0.3292], ["H", 0.8333, 0.5, 0.3292], ["H", 0.0, 0.8333, 0.3292], ["H", 1.0, 0.3333, 0.3292], ["Ga", 0.0006, 0.4984, 0.0], ["Ga", 0.1672, 0.8324, 0.0006], ["Ga", 0.0007, 0.0015, 0.9998], ["Ga", 0.1671, 0.3345, 0.0005], ["Ga", 0.3354, 0.6671, 0.9997], ["Ga", 0.3325, 0.1659, 0.0001], ["Ga", 0.5023, 0.5021, 0.9994], ["Ga", 0.6666, 0.8325, 0.0003], ["Ga", 0.4989, 0.9988, 0.9997], ["Ga", 0.6668, 0.3332, 0.9995], ["Ga", 0.8352, 0.6664, 0.9997], ["Ga", 0.834, 0.1676, 0.9999], ["N", 0.1677, 0.6654, 0.013], ["N", 0.3325, 0.9988, 0.0137], ["N", 0.1673, 0.1683, 0.0133], ["N", 0.3356, 0.5008, 0.0129], ["N", 0.4999, 0.8333, 0.0133], ["N", 0.5007, 0.3343, 0.0125], ["N", 0.6697, 0.667, 0.0132], ["N", 0.8329, 0.9999, 0.0127], ["N", 0.6661, 0.1664, 0.0127], ["N", 0.8335, 0.4984, 0.013], ["N", 0.0001, 0.834, 0.0129], ["N", 0.0002, 0.3333, 0.0138], ["Ga", 0.167, 0.6664, 0.0532], ["Ga", 0.3334, 0.9998, 0.0534], ["Ga", 0.1669, 0.167, 0.0533], ["Ga", 0.3339, 0.5002, 0.0531], ["Ga", 0.4999, 0.8334, 0.0533], ["Ga", 0.5003, 0.3336, 0.0529], ["Ga", 0.6672, 0.6666, 0.0532], ["Ga", 0.8334, 0.0001, 0.0531], ["Ga", 0.6666, 0.1667, 0.053], ["Ga", 0.8334, 0.4997, 0.0532], ["Ga", 0.9999, 0.8334, 0.0532], ["Ga", 0.0, 0.3334, 0.0535], ["N", 0.0, 0.5, 0.0666], ["N", 0.1667, 0.8333, 0.0666], ["N", 0.0, 0.0, 0.0666], ["N", 0.1667, 0.3333, 0.0666], ["N", 0.3333, 0.6667, 0.0666], ["N", 0.3333, 0.1667, 0.0666], ["N", 0.5, 0.5, 0.0666], ["N", 0.6667, 0.8333, 0.0666], ["N", 0.5, 0.0, 0.0666], ["N", 0.6667, 0.3333, 0.0666], ["N", 0.8333, 0.6667, 0.0666], ["N", 0.8333, 0.1667, 0.0666], ["Ga", 0.0, 0.5, 0.1068], ["Ga", 0.1667, 0.8333, 0.1068], ["Ga", 0.0, 0.0, 0.1068], ["Ga", 0.1667, 0.3333, 0.1068], ["Ga", 0.3333, 0.6667, 0.1068], ["Ga", 0.3333, 0.1667, 0.1068], ["Ga", 0.5, 0.5, 0.1068], ["Ga", 0.6667, 0.8333, 0.1068], ["Ga", 0.5, 0.0, 0.1068], ["Ga", 0.6667, 0.3333, 0.1068], ["Ga", 0.8333, 0.6667, 0.1068], ["Ga", 0.8333, 0.1667, 0.1068], ["N", 0.1667, 0.6667, 0.12], ["N", 0.3333, 1.0, 0.12], ["N", 0.1667, 0.1667, 0.12], ["N", 0.3333, 0.5, 0.12], ["N", 0.5, 0.8333, 0.12], ["N", 0.5, 0.3333, 0.12], ["N", 0.6667, 0.6667, 0.12], ["N", 0.8333, 1.0, 0.12], ["N", 0.6667, 0.1667, 0.12], ["N", 0.8333, 0.5, 0.12], ["N", 0.0, 0.8333, 0.12], ["N", 1.0, 0.3333, 0.12], ["Ga", 0.1667, 0.6667, 0.1602], ["Ga", 0.3333, 1.0, 0.1602], ["Ga", 0.1667, 0.1667, 0.1602], ["Ga", 0.3333, 0.5, 0.1602], ["Ga", 0.5, 0.8333, 0.1602], ["Ga", 0.5, 0.3333, 0.1602], ["Ga", 0.6667, 0.6667, 0.1602], ["Ga", 0.8333, 1.0, 0.1602], ["Ga", 0.6667, 0.1667, 0.1602], ["Ga", 0.8333, 0.5, 0.1602], ["Ga", 0.0, 0.8333, 0.1602], ["Ga", 1.0, 0.3333, 0.1602], ["N", 0.0, 0.5, 0.1734], ["N", 0.1667, 0.8333, 0.1734], ["N", 0.0, 0.0, 0.1734], ["N", 0.1667, 0.3333, 0.1734], ["N", 0.3333, 0.6667, 0.1734], ["N", 0.3333, 0.1667, 0.1734], ["N", 0.5, 0.5, 0.1734], ["N", 0.6667, 0.8333, 0.1734], ["N", 0.5, 0.0, 0.1734], ["N", 0.6667, 0.3333, 0.1734], ["N", 0.8333, 0.6667, 0.1734], ["N", 0.8333, 0.1667, 0.1734], ["Ga", 0.0, 0.5, 0.2137], ["Ga", 0.1667, 0.8333, 0.2137], ["Ga", 0.0, 0.0, 0.2137], ["Ga", 0.1667, 0.3333, 0.2137], ["Ga", 0.3333, 0.6667, 0.2137], ["Ga", 0.3333, 0.1667, 0.2137], ["Ga", 0.5, 0.5, 0.2137], ["Ga", 0.6667, 0.8333, 0.2137], ["Ga", 0.5, 0.0, 0.2137], ["Ga", 0.6667, 0.3333, 0.2137], ["Ga", 0.8333, 0.6667, 0.2137], ["Ga", 0.8333, 0.1667, 0.2137], ["N", 0.1667, 0.6667, 0.2268], ["N", 0.3333, 1.0, 0.2268], ["N", 0.1667, 0.1667, 0.2268], ["N", 0.3333, 0.5, 0.2268], ["N", 0.5, 0.8333, 0.2268], ["N", 0.5, 0.3333, 0.2268], ["N", 0.6667, 0.6667, 0.2268], ["N", 0.8333, 1.0, 0.2268], ["N", 0.6667, 0.1667, 0.2268], ["N", 0.8333, 0.5, 0.2268], ["N", 0.0, 0.8333, 0.2268], ["N", 1.0, 0.3333, 0.2268], ["H", 0.3333, 1.0, 0.2478], ["H", 0.1667, 0.1667, 0.2478], ["H", 0.3333, 0.5, 0.2478], ["H", 0.5, 0.8333, 0.2478], ["H", 0.6667, 0.6667, 0.2478], ["H", 0.6667, 0.1667, 0.2478], ["H", 0.8333, 0.5, 0.2478], ["H", 0.0, 0.8333, 0.2478], ["H", 1.0, 0.3333, 0.2478], ["O", 0.4906, 0.3779, 0.7652], ["Sc", 0.4658, 0.9133, 0.6908], ["Sc", 0.3425, 0.8401, 0.9369], ["O", 0.0145, 0.3444, 0.9187], ["Sc", 0.7666, 0.9712, 0.6549], ["O", 0.6893, 0.4932, 0.6612], ["O", 0.0973, 0.2804, 0.7033], ["O", 0.1408, 0.0516, 0.706], ["O", 0.3967, 0.3441, 0.7116], ["O", 0.0189, 0.1026, 0.8078], ["O", 0.1431, 0.292, 0.6144], ["Nb", 0.6691, 0.2056, 0.6414], ["O", 0.8817, 0.2672, 0.8018], ["O", 0.135, 0.6897, 0.7164], ["Sc", 0.336, 0.9954, 0.6335], ["Nb", 0.6286, 0.8189, 0.7728], ["Nb", 0.2458, 0.6488, 0.7376], ["O", 0.6486, 0.0571, 0.6671], ["O", 0.6421, 0.6072, 0.7232], ["Sc", 0.1903, 0.2432, 0.8303], ["O", 0.3283, 0.5309, 0.722], ["O", 0.3379, 0.6637, 0.9608], ["O", 0.1707, 0.5034, 0.6603], ["O", 0.082, 0.8846, 0.7889], ["O", 0.3462, 0.9938, 0.7019], ["Nb", 0.5148, 0.6818, 0.6381], ["O", 0.2912, 0.2728, 0.6607], ["O", 0.6642, 0.3308, 0.9603], ["O", 0.7949, 0.8371, 0.7884], ["O", 0.8355, 0.3318, 0.6568], ["O", 0.6818, 0.8763, 0.7385], ["Sc", 0.7166, 0.1075, 0.8214], ["O", 0.4873, 0.6298, 0.7682], ["Nb", 0.0357, 0.3036, 0.7807], ["O", 0.8552, 0.0002, 0.6959], ["O", 0.2046, 0.8134, 0.6127], ["O", 0.2985, 0.8241, 0.6619], ["O", 0.9628, 0.1431, 0.7556], ["O", 0.3547, 0.6671, 0.6175], ["O", 0.489, 0.332, 0.9146], ["Nb", 0.5272, 0.6819, 0.9368], ["O", 0.0222, 0.8182, 0.9173], ["Sc", 0.9972, 0.3255, 0.638], ["Nb", 0.664, 0.0164, 0.8965], ["Nb", 0.0153, 0.1056, 0.7179], ["O", 0.4621, 0.5296, 0.6624], ["O", 0.0935, 0.4479, 0.7562], ["O", 0.8505, 0.1867, 0.9622], ["Sc", 0.281, 0.4228, 0.6852], ["O", 0.4746, 0.9797, 0.8755], ["O", 0.266, 0.3473, 0.8667], ["O", 0.3294, 0.1945, 0.8158], ["Sc", 0.6612, 0.4995, 0.9366], ["O", 0.1894, 0.1435, 0.762], ["O", 0.5739, 0.1602, 0.8299], ["Nb", 0.1747, 0.4879, 0.9361], ["O", 0.4943, 0.1885, 0.6586], ["O", 0.1819, 0.001, 0.6571], ["O", 0.1611, 0.1617, 0.916], ["O", 0.6102, 0.9466, 0.7952], ["Nb", 0.9855, 0.97, 0.7784], ["O", 0.323, 0.1402, 0.871], ["Nb", 0.9929, 0.6657, 0.9359], ["Sc", 0.9829, 0.1513, 0.9386], ["O", 0.158, 0.8214, 0.9621], ["O", 0.9263, 0.7624, 0.691], ["O", 0.1601, 0.6522, 0.9221], ["O", 0.6661, 0.8396, 0.6168], ["O", 0.8128, 0.1785, 0.6161], ["O", 0.8513, 0.6791, 0.6168], ["O", 0.6659, 0.17, 0.9143], ["Sc", 0.3371, 0.1596, 0.6902], ["O", 0.1955, 0.3728, 0.803], ["O", 0.5232, 0.7949, 0.6662], ["O", 0.3206, 0.1647, 0.6141], ["O", 0.9405, 0.9104, 0.7404], ["O", 0.643, 0.8087, 0.9629], ["O", 0.7332, 0.0549, 0.8604], ["Sc", 0.7887, 0.8014, 0.7108], ["O", 0.8197, 0.0317, 0.9129], ["O", 0.3354, 0.5119, 0.9188], ["O", 0.3308, 0.1495, 0.9627], ["O", 0.0228, 0.9907, 0.6115], ["Nb", 0.4736, 0.4962, 0.7379], ["O", 0.2942, 0.9025, 0.8295], ["Sc", 0.258, 0.8751, 0.79], ["O", 0.0155, 0.0198, 0.9621], ["Nb", 0.318, 0.2706, 0.8947], ["O", 0.0469, 0.5083, 0.6139], ["O", 0.5196, 0.5245, 0.6132], ["O", 0.8435, 0.6472, 0.9617], ["Nb", 0.3577, 0.1981, 0.778], ["O", 0.0022, 0.4975, 0.9616], ["Nb", 0.1336, 0.1274, 0.6365], ["Sc", 0.4976, 0.3752, 0.6407], ["O", 0.2555, 0.718, 0.7726], ["O", 0.9794, 0.134, 0.6525], ["O", 0.842, 0.5053, 0.9188], ["Nb", 0.17, 0.6546, 0.6407], ["O", 0.6438, 0.3297, 0.6151], ["O", 0.7409, 0.7707, 0.6618], ["O", 0.5173, 0.0368, 0.6154], ["O", 0.3925, 0.0559, 0.7717], ["Nb", 0.4136, 0.0542, 0.8502], ["Sc", 0.4879, 0.1569, 0.9397], ["Sc", 0.8322, 0.3268, 0.9381], ["O", 0.3288, 0.9972, 0.9204], ["Nb", 0.835, 0.664, 0.655], ["O", 0.1561, 0.3481, 0.9626], ["Sc", 0.1638, 0.9961, 0.9398], ["Sc", 0.1379, 0.8414, 0.6904], ["O", 0.5231, 0.5253, 0.9615], ["O", 0.0258, 0.6676, 0.6576], ["O", 0.4123, 0.7975, 0.7245], ["O", 0.5163, 0.8349, 0.9155], ["O", 0.4829, 0.9944, 0.9621], ["O", 0.6401, 0.6472, 0.9155]]}, "structure_after_r2scan": {"lattice_angstrom": [[9.567, 5.524, 0.0], [-9.567, 5.524, 0.0], [0.0, 0.0, 48.622]], "sites_fractional": [["Ga", 0.0028, 0.5001, 0.5765], ["Ga", 0.1683, 0.8299, 0.576], ["Ga", 0.0014, 0.9971, 0.5745], ["Ga", 0.1647, 0.329, 0.5772], ["Ga", 0.3352, 0.6672, 0.5779], ["Ga", 0.3318, 0.168, 0.5762], ["Ga", 0.503, 0.5037, 0.576], ["Ga", 0.6689, 0.8359, 0.5782], ["Ga", 0.503, 0.0044, 0.5779], ["Ga", 0.6635, 0.3339, 0.5775], ["Ga", 0.8355, 0.668, 0.5788], ["Ga", 0.8294, 0.1675, 0.5778], ["N", 0.1697, 0.6644, 0.5632], ["N", 0.3343, 0.001, 0.5641], ["N", 0.1665, 0.1664, 0.5625], ["N", 0.3317, 0.4991, 0.5646], ["N", 0.501, 0.8353, 0.5649], ["N", 0.499, 0.3351, 0.5635], ["N", 0.6716, 0.6714, 0.5641], ["N", 0.8336, 0.0021, 0.5647], ["N", 0.6665, 0.1695, 0.5636], ["N", 0.8342, 0.5003, 0.5652], ["N", 0.0012, 0.8289, 0.5634], ["N", 0.9985, 0.3311, 0.5642], ["Ga", 0.1675, 0.6663, 0.5235], ["Ga", 0.3339, 0.0003, 0.5239], ["Ga", 0.1672, 0.1673, 0.5231], ["Ga", 0.3327, 0.4998, 0.524], ["Ga", 0.5, 0.8338, 0.5243], ["Ga", 0.5, 0.3334, 0.5236], ["Ga", 0.6681, 0.6679, 0.524], ["Ga", 0.8327, 0.0005, 0.524], ["Ga", 0.6666, 0.1671, 0.5238], ["Ga", 0.8333, 0.5002, 0.5244], ["Ga", 0.9999, 0.8318, 0.5235], ["Ga", 0.9996, 0.3327, 0.524], ["N", 0.0, 0.5, 0.5105], ["N", 0.1667, 0.8333, 0.5105], ["N", 0.0, 0.0, 0.5105], ["N", 0.1667, 0.3333, 0.5105], ["N", 0.3333, 0.6667, 0.5105], ["N", 0.3333, 0.1667, 0.5105], ["N", 0.5, 0.5, 0.5105], ["N", 0.6667, 0.8333, 0.5105], ["N", 0.5, 0.0, 0.5105], ["N", 0.6667, 0.3333, 0.5105], ["N", 0.8333, 0.6667, 0.5105], ["N", 0.8333, 0.1667, 0.5105], ["Ga", 0.0, 0.5, 0.4702], ["Ga", 0.1667, 0.8333, 0.4702], ["Ga", 0.0, 0.0, 0.4702], ["Ga", 0.1667, 0.3333, 0.4702], ["Ga", 0.3333, 0.6667, 0.4702], ["Ga", 0.3333, 0.1667, 0.4702], ["Ga", 0.5, 0.5, 0.4702], ["Ga", 0.6667, 0.8333, 0.4702], ["Ga", 0.5, 0.0, 0.4702], ["Ga", 0.6667, 0.3333, 0.4702], ["Ga", 0.8333, 0.6667, 0.4702], ["Ga", 0.8333, 0.1667, 0.4702], ["N", 0.1667, 0.6667, 0.4571], ["N", 0.3333, 1.0, 0.4571], ["N", 0.1667, 0.1667, 0.4571], ["N", 0.3333, 0.5, 0.4571], ["N", 0.5, 0.8333, 0.4571], ["N", 0.5, 0.3333, 0.4571], ["N", 0.6667, 0.6667, 0.4571], ["N", 0.8333, 1.0, 0.4571], ["N", 0.6667, 0.1667, 0.4571], ["N", 0.8333, 0.5, 0.4571], ["N", 0.0, 0.8333, 0.4571], ["N", 1.0, 0.3333, 0.4571], ["Ga", 0.1667, 0.6667, 0.4168], ["Ga", 0.3333, 1.0, 0.4168], ["Ga", 0.1667, 0.1667, 0.4168], ["Ga", 0.3333, 0.5, 0.4168], ["Ga", 0.5, 0.8333, 0.4168], ["Ga", 0.5, 0.3333, 0.4168], ["Ga", 0.6667, 0.6667, 0.4168], ["Ga", 0.8333, 1.0, 0.4168], ["Ga", 0.6667, 0.1667, 0.4168], ["Ga", 0.8333, 0.5, 0.4168], ["Ga", 0.0, 0.8333, 0.4168], ["Ga", 1.0, 0.3333, 0.4168], ["N", 0.0, 0.5, 0.4036], ["N", 0.1667, 0.8333, 0.4036], ["N", 0.0, 0.0, 0.4036], ["N", 0.1667, 0.3333, 0.4036], ["N", 0.3333, 0.6667, 0.4036], ["N", 0.3333, 0.1667, 0.4036], ["N", 0.5, 0.5, 0.4036], ["N", 0.6667, 0.8333, 0.4036], ["N", 0.5, 0.0, 0.4036], ["N", 0.6667, 0.3333, 0.4036], ["N", 0.8333, 0.6667, 0.4036], ["N", 0.8333, 0.1667, 0.4036], ["Ga", 0.0, 0.5, 0.3634], ["Ga", 0.1667, 0.8333, 0.3634], ["Ga", 0.0, 0.0, 0.3634], ["Ga", 0.1667, 0.3333, 0.3634], ["Ga", 0.3333, 0.6667, 0.3634], ["Ga", 0.3333, 0.1667, 0.3634], ["Ga", 0.5, 0.5, 0.3634], ["Ga", 0.6667, 0.8333, 0.3634], ["Ga", 0.5, 0.0, 0.3634], ["Ga", 0.6667, 0.3333, 0.3634], ["Ga", 0.8333, 0.6667, 0.3634], ["Ga", 0.8333, 0.1667, 0.3634], ["N", 0.1667, 0.6667, 0.3502], ["N", 0.3333, 1.0, 0.3502], ["N", 0.1667, 0.1667, 0.3502], ["N", 0.3333, 0.5, 0.3502], ["N", 0.5, 0.8333, 0.3502], ["N", 0.5, 0.3333, 0.3502], ["N", 0.6667, 0.6667, 0.3502], ["N", 0.8333, 1.0, 0.3502], ["N", 0.6667, 0.1667, 0.3502], ["N", 0.8333, 0.5, 0.3502], ["N", 0.0, 0.8333, 0.3502], ["N", 1.0, 0.3333, 0.3502], ["H", 0.3333, 1.0, 0.3292], ["H", 0.1667, 0.1667, 0.3292], ["H", 0.3333, 0.5, 0.3292], ["H", 0.5, 0.8333, 0.3292], ["H", 0.6667, 0.6667, 0.3292], ["H", 0.6667, 0.1667, 0.3292], ["H", 0.8333, 0.5, 0.3292], ["H", 0.0, 0.8333, 0.3292], ["H", 1.0, 0.3333, 0.3292], ["Ga", 0.9992, 0.4974, 0.0], ["Ga", 0.1663, 0.8321, 0.0005], ["Ga", 0.9995, 0.0008, 0.9997], ["Ga", 0.1652, 0.3335, 0.0008], ["Ga", 0.3342, 0.6657, 0.9995], ["Ga", 0.3309, 0.1648, 0.0001], ["Ga", 0.5012, 0.5016, 0.9998], ["Ga", 0.6662, 0.8325, 0.0006], ["Ga", 0.4974, 0.9983, 0.9995], ["Ga", 0.6654, 0.3324, 0.9995], ["Ga", 0.8344, 0.6657, 0.9998], ["Ga", 0.8328, 0.1673, 0.0001], ["N", 0.1671, 0.6648, 0.0128], ["N", 0.3314, 0.9982, 0.0137], ["N", 0.166, 0.1677, 0.0133], ["N", 0.3343, 0.5002, 0.0129], ["N", 0.4988, 0.8323, 0.013], ["N", 0.4994, 0.3337, 0.0125], ["N", 0.6691, 0.667, 0.0133], ["N", 0.8322, 0.9998, 0.0128], ["N", 0.6646, 0.1657, 0.0127], ["N", 0.8325, 0.4978, 0.013], ["N", 0.9995, 0.8336, 0.0129], ["N", 0.999, 0.3329, 0.014], ["Ga", 0.1669, 0.6664, 0.0531], ["Ga", 0.3332, 0.9998, 0.0534], ["Ga", 0.1668, 0.1669, 0.0533], ["Ga", 0.3336, 0.5002, 0.0532], ["Ga", 0.4996, 0.8334, 0.0532], ["Ga", 0.5, 0.3334, 0.053], ["Ga", 0.6673, 0.6667, 0.0533], ["Ga", 0.8334, 0.0002, 0.0531], ["Ga", 0.6663, 0.1665, 0.053], ["Ga", 0.8332, 0.4995, 0.0532], ["Ga", 0.9999, 0.8334, 0.0531], ["Ga", 0.9998, 0.3334, 0.0536], ["N", 0.0, 0.5, 0.0666], ["N", 0.1667, 0.8333, 0.0666], ["N", 0.0, 0.0, 0.0666], ["N", 0.1667, 0.3333, 0.0666], ["N", 0.3333, 0.6667, 0.0666], ["N", 0.3333, 0.1667, 0.0666], ["N", 0.5, 0.5, 0.0666], ["N", 0.6667, 0.8333, 0.0666], ["N", 0.5, 0.0, 0.0666], ["N", 0.6667, 0.3333, 0.0666], ["N", 0.8333, 0.6667, 0.0666], ["N", 0.8333, 0.1667, 0.0666], ["Ga", 0.0, 0.5, 0.1068], ["Ga", 0.1667, 0.8333, 0.1068], ["Ga", 0.0, 0.0, 0.1068], ["Ga", 0.1667, 0.3333, 0.1068], ["Ga", 0.3333, 0.6667, 0.1068], ["Ga", 0.3333, 0.1667, 0.1068], ["Ga", 0.5, 0.5, 0.1068], ["Ga", 0.6667, 0.8333, 0.1068], ["Ga", 0.5, 0.0, 0.1068], ["Ga", 0.6667, 0.3333, 0.1068], ["Ga", 0.8333, 0.6667, 0.1068], ["Ga", 0.8333, 0.1667, 0.1068], ["N", 0.1667, 0.6667, 0.12], ["N", 0.3333, 1.0, 0.12], ["N", 0.1667, 0.1667, 0.12], ["N", 0.3333, 0.5, 0.12], ["N", 0.5, 0.8333, 0.12], ["N", 0.5, 0.3333, 0.12], ["N", 0.6667, 0.6667, 0.12], ["N", 0.8333, 1.0, 0.12], ["N", 0.6667, 0.1667, 0.12], ["N", 0.8333, 0.5, 0.12], ["N", 0.0, 0.8333, 0.12], ["N", 1.0, 0.3333, 0.12], ["Ga", 0.1667, 0.6667, 0.1602], ["Ga", 0.3333, 1.0, 0.1602], ["Ga", 0.1667, 0.1667, 0.1602], ["Ga", 0.3333, 0.5, 0.1602], ["Ga", 0.5, 0.8333, 0.1602], ["Ga", 0.5, 0.3333, 0.1602], ["Ga", 0.6667, 0.6667, 0.1602], ["Ga", 0.8333, 1.0, 0.1602], ["Ga", 0.6667, 0.1667, 0.1602], ["Ga", 0.8333, 0.5, 0.1602], ["Ga", 0.0, 0.8333, 0.1602], ["Ga", 1.0, 0.3333, 0.1602], ["N", 0.0, 0.5, 0.1734], ["N", 0.1667, 0.8333, 0.1734], ["N", 0.0, 0.0, 0.1734], ["N", 0.1667, 0.3333, 0.1734], ["N", 0.3333, 0.6667, 0.1734], ["N", 0.3333, 0.1667, 0.1734], ["N", 0.5, 0.5, 0.1734], ["N", 0.6667, 0.8333, 0.1734], ["N", 0.5, 0.0, 0.1734], ["N", 0.6667, 0.3333, 0.1734], ["N", 0.8333, 0.6667, 0.1734], ["N", 0.8333, 0.1667, 0.1734], ["Ga", 0.0, 0.5, 0.2137], ["Ga", 0.1667, 0.8333, 0.2137], ["Ga", 0.0, 0.0, 0.2137], ["Ga", 0.1667, 0.3333, 0.2137], ["Ga", 0.3333, 0.6667, 0.2137], ["Ga", 0.3333, 0.1667, 0.2137], ["Ga", 0.5, 0.5, 0.2137], ["Ga", 0.6667, 0.8333, 0.2137], ["Ga", 0.5, 0.0, 0.2137], ["Ga", 0.6667, 0.3333, 0.2137], ["Ga", 0.8333, 0.6667, 0.2137], ["Ga", 0.8333, 0.1667, 0.2137], ["N", 0.1667, 0.6667, 0.2268], ["N", 0.3333, 1.0, 0.2268], ["N", 0.1667, 0.1667, 0.2268], ["N", 0.3333, 0.5, 0.2268], ["N", 0.5, 0.8333, 0.2268], ["N", 0.5, 0.3333, 0.2268], ["N", 0.6667, 0.6667, 0.2268], ["N", 0.8333, 1.0, 0.2268], ["N", 0.6667, 0.1667, 0.2268], ["N", 0.8333, 0.5, 0.2268], ["N", 0.0, 0.8333, 0.2268], ["N", 1.0, 0.3333, 0.2268], ["H", 0.3333, 1.0, 0.2478], ["H", 0.1667, 0.1667, 0.2478], ["H", 0.3333, 0.5, 0.2478], ["H", 0.5, 0.8333, 0.2478], ["H", 0.6667, 0.6667, 0.2478], ["H", 0.6667, 0.1667, 0.2478], ["H", 0.8333, 0.5, 0.2478], ["H", 0.0, 0.8333, 0.2478], ["H", 1.0, 0.3333, 0.2478], ["O", 0.489, 0.3697, 0.7644], ["Sc", 0.4592, 0.9126, 0.6906], ["Sc", 0.3377, 0.838, 0.9368], ["O", 0.0092, 0.3409, 0.9188], ["Sc", 0.7548, 0.9643, 0.6555], ["O", 0.6827, 0.4887, 0.6613], ["O", 0.0781, 0.2829, 0.7008], ["O", 0.1326, 0.0636, 0.7058], ["O", 0.3869, 0.3427, 0.7113], ["O", 0.0157, 0.1072, 0.807], ["O", 0.1374, 0.2899, 0.6146], ["Nb", 0.6655, 0.2068, 0.6414], ["O", 0.8653, 0.2603, 0.8009], ["O", 0.126, 0.6869, 0.7173], ["Sc", 0.332, 0.9964, 0.6338], ["Nb", 0.6218, 0.8139, 0.7745], ["Nb", 0.2384, 0.6462, 0.7382], ["O", 0.6416, 0.0588, 0.6669], ["O", 0.6345, 0.6033, 0.723], ["Sc", 0.1833, 0.2507, 0.8304], ["O", 0.3162, 0.5216, 0.724], ["O", 0.3368, 0.6585, 0.9603], ["O", 0.1689, 0.5053, 0.66], ["O", 0.0748, 0.8797, 0.7886], ["O", 0.3351, 0.9893, 0.7022], ["Nb", 0.5103, 0.6796, 0.6381], ["O", 0.2839, 0.272, 0.6608], ["O", 0.6606, 0.3291, 0.9605], ["O", 0.794, 0.8421, 0.7886], ["O", 0.8318, 0.332, 0.657], ["O", 0.6742, 0.8738, 0.7405], ["Sc", 0.7018, 0.104, 0.8216], ["O", 0.4848, 0.622, 0.7691], ["Nb", 0.0248, 0.3049, 0.781], ["O", 0.8367, 0.9913, 0.6958], ["O", 0.2008, 0.814, 0.6129], ["O", 0.2945, 0.8229, 0.6619], ["O", 0.9707, 0.151, 0.7546], ["O", 0.351, 0.6668, 0.6174], ["O", 0.4855, 0.3357, 0.9164], ["Nb", 0.5269, 0.6837, 0.9378], ["O", 0.0192, 0.8144, 0.9173], ["Sc", 0.9923, 0.3236, 0.6387], ["Nb", 0.6552, 0.0138, 0.8964], ["Nb", 0.0018, 0.1101, 0.7162], ["O", 0.4546, 0.5297, 0.6628], ["O", 0.0796, 0.4502, 0.7571], ["O", 0.8461, 0.1845, 0.9625], ["Sc", 0.2747, 0.421, 0.6863], ["O", 0.4694, 0.9861, 0.8767], ["O", 0.2516, 0.3485, 0.8671], ["O", 0.3281, 0.2061, 0.8176], ["Sc", 0.6576, 0.4983, 0.9366], ["O", 0.194, 0.1388, 0.7643], ["O", 0.5635, 0.1622, 0.8309], ["Nb", 0.1699, 0.482, 0.936], ["O", 0.4879, 0.1881, 0.6587], ["O", 0.1776, 0.0009, 0.6577], ["O", 0.1578, 0.1645, 0.9167], ["O", 0.5965, 0.9379, 0.7968], ["Nb", 0.986, 0.9731, 0.7781], ["O", 0.3346, 0.1645, 0.874], ["Nb", 0.9902, 0.6629, 0.9361], ["Sc", 0.9735, 0.1445, 0.9384], ["O", 0.1549, 0.8194, 0.9621], ["O", 0.9199, 0.7619, 0.6908], ["O", 0.1575, 0.6475, 0.9222], ["O", 0.6611, 0.8376, 0.6165], ["O", 0.8097, 0.1827, 0.6159], ["O", 0.8457, 0.6733, 0.6167], ["O", 0.6614, 0.1686, 0.9147], ["Sc", 0.3295, 0.1574, 0.6905], ["O", 0.1825, 0.3803, 0.8038], ["O", 0.5256, 0.7994, 0.6659], ["O", 0.3165, 0.1648, 0.6144], ["O", 0.936, 0.9146, 0.7402], ["O", 0.6453, 0.8121, 0.9629], ["O", 0.7233, 0.0522, 0.8605], ["Sc", 0.7842, 0.7984, 0.7121], ["O", 0.811, 0.0278, 0.9128], ["O", 0.3257, 0.4911, 0.918], ["O", 0.3254, 0.1462, 0.9628], ["O", 0.0221, 0.9884, 0.6115], ["Nb", 0.4686, 0.4917, 0.7387], ["O", 0.2785, 0.9127, 0.8326], ["Sc", 0.2486, 0.8676, 0.7931], ["O", 0.0102, 0.0167, 0.962], ["Nb", 0.3139, 0.2925, 0.8971], ["O", 0.0424, 0.5065, 0.614], ["O", 0.5139, 0.5233, 0.6135], ["O", 0.8421, 0.6465, 0.9619], ["Nb", 0.3608, 0.195, 0.7804], ["O", 0.9996, 0.4953, 0.9616], ["Nb", 0.1278, 0.1254, 0.6367], ["Sc", 0.4898, 0.3726, 0.6411], ["O", 0.2592, 0.7213, 0.7729], ["O", 0.9709, 0.1277, 0.6523], ["O", 0.8384, 0.503, 0.9191], ["Nb", 0.1663, 0.654, 0.6405], ["O", 0.6364, 0.328, 0.6151], ["O", 0.7337, 0.7643, 0.6605], ["O", 0.5128, 0.0365, 0.6155], ["O", 0.3901, 0.0475, 0.7761], ["Nb", 0.4059, 0.0644, 0.8526], ["Sc", 0.4824, 0.1566, 0.9392], ["Sc", 0.8266, 0.3238, 0.9382], ["O", 0.3231, 0.9938, 0.9206], ["Nb", 0.8287, 0.6596, 0.655], ["O", 0.1516, 0.3468, 0.963], ["Sc", 0.1594, 0.9951, 0.9394], ["Sc", 0.1301, 0.833, 0.6903], ["O", 0.5206, 0.5271, 0.962], ["O", 0.0213, 0.6656, 0.6579], ["O", 0.4033, 0.7881, 0.7228], ["O", 0.5088, 0.8299, 0.9157], ["O", 0.4778, 0.9925, 0.962], ["O", 0.6364, 0.6469, 0.9158]]}, "definitions": "The barrier for holes is the channel's valence edge less the insulator's, and that for electrons is the insulator's conduction edge less the channel's. By our own rule, the glass's valence edge passes over one filled level for every 20 anions, which in oxides usually puts it 0.2 to 0.7 eV under the highest, and with nitrogen can put it further. Its conduction edge passes over up to as many empty levels that are spread over fewer than ten atoms.", "run_times": ["r²SCAN and HSE06 on the channel's crystal (4 atoms): 11 s on 16 vCPUs (Intel Xeon).", "melt, quench and vibrations of the glass with PET-MAD, 6 runs (102 atoms): 2,188 to 2,890 s each on 4 vCPUs (AMD EPYC).", "r²SCAN relaxation of the glass in the DFT code, 6 runs (102 atoms): 242 to 482 s each on 16 vCPUs (AMD EPYC).", "levels of the glass in the DFT code, once with HSE06 and twice with dielectric-dependent PBE0, 6 runs (102 atoms): 262 to 445 s each on 16 vCPUs (AMD EPYC, Intel Xeon).", "melt and quench of the insulator on the channel with PET-MAD, 10 runs (285 atoms): 1,416 to 2,450 s each on 16 vCPUs (AMD EPYC).", "r²SCAN relaxation of the stack in the DFT code, 10 runs (375 atoms): 530 to 1,144 s each on 16 vCPUs (AMD EPYC, Intel Xeon)."]}